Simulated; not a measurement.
{"formula": "AgAlO2", "space_group": "I-42d", "property": "Bader charges", "method": {"name": "r²SCAN, with Bader's analysis of the density", "program": "our DFT code", "known_error": "In our tests on over 100 crystals, our DFT code's and VASP's mean charges of an element differed by 0.01 e in the median, and by about 0.3 e at most, in perchlorates, where our DFT code's match a calculation with all the electrons."}, "notes": ["A Bader charge is not an oxidation state: in a salt it's usually smaller, and in an alloy it also counts how the atoms share the space.", "Our own script averages the atoms' charges, and gives any maximum of the density on a bond between two like atoms of a non-metal or metalloid to those atoms.", "The remaining notes are on the crystal's structure and ground state.", "r²SCAN puts Cu's and Ag's filled d levels too high, so such a compound's gap is typically 0.8 to 1.5 eV too narrow, and can close."], "structure": {"cell": {"a": 4.981, "c": 8.158}, "sites": [["Ag", "4a", 0, 0, 0], ["Al", "4b", 0, 0, 0.5], ["O", "8d", 0.3572, 0.25, 0.125]], "relaxed_in": "r²SCAN", "starting_structure": "a guess, made by putting other elements into a known structure and scaling its cell"}, "values": {"mean_charges_e": {"Ag": 0.61, "Al": 2.56, "O": -1.59}, "mean_basin_volumes_Å3": {"Ag": 18.4, "Al": 3.5, "O": 14.4}}, "ground_state": {"method": "r²SCAN", "program": "our DFT code", "energy_above_hull_meV_per_atom": 84, "magnetic_order": "none"}, "notes_on_the_results": {"notes": ["The remaining notes are on the crystal's structure and ground state.", "The crystal lies 84 meV per atom above another structure of this formula, a measured one (COD 1509232) in space group P6_3/mmc."]}, "run_times": {"this_property": ["Our DFT code, r²SCAN single point with Bader charges (8 atoms, 432 k-points): 12 s on 4 vCPUs (AMD EPYC)."]}}